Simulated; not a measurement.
{"formula": "Sr2GdNbO6", "space_group": "P2_1/c", "property": "phonon spectrum", "method": {"name": "harmonic phonons by finite displacements in r²SCAN", "program": "The DFT code for the forces and phonopy 4.13 for the interpolation, with our own scripts for the force constants and sums", "known_error": "In our tests of r²SCAN on magnetic insulators, mostly with a U, the highest optical frequency at Γ, without any longitudinal shift, was typically 1% from the measured one and at worst 35% (17 crystals), and the entropy, which lacks the spins' part, up to 22% too low (4)."}, "notes": ["The force constants are from frozen waves at 8 distinct wavevectors, on a superlattice that is at least 11 Å across.", "The LO–TO splitting is from Born charges and ε∞ found by perturbation theory with PBEsol, on the crystal as relaxed in PBEsol, so the longitudinal modes and the highest frequency are less sure than the rest.", "The sums over the modes are given whether or not the crystal survives to each temperature, and leave out anharmonicity, thermal expansion and the spins' part.", "An instability between the calculated wavevectors could be missed, as could a weak one to a uniform strain.", "The Debye temperature is that of a Debye spectrum with the same mean frequency, and can lie far from the usual one, which rests on the sound waves.", "The dispersion's lines are in the reciprocal axes of the conventional cell, and run from Γ up to the wave that doubles the primitive cell. A point with * is interpolated, which is least sure for the lowest branches, and can make a real mode imaginary. At ζ = 0 the longitudinal modes have their shift for that direction.", "Wavevectors q are in the reciprocal axes of the conventional cell.", "The remaining notes are on the crystal's structure and ground state.", "In a wide-gap oxide of Ti, V, Nb, Ta, Mo or W, the gap in r²SCAN is typically 0 to 15% below the measured edge of absorption, by our tests.", "r²SCAN can choose the wrong magnetic order, or give one to a crystal that really has none."], "caution": "The crystal's structure or ground state is in some doubt; see the notes after the results.", "values": {"has_imaginary_modes": false, "highest_frequency_cm-1": 770, "optical_frequencies_at_gamma_cm-1": [83, 84, 95, 103, 107, 109, 110, 116, 116, 117, 124, 141, 141, 144, 149, 156, 158, 161, 165, 173, 176, 181, 191, 198, 221, 225, 240, 240, 252, 271, 272, 276, 303, 311, 313, 320, 343, 357, 368, 371, 399, 410, 414, 427, 443, 460, 469, 473, 479, 491, 497, 523, 528, 534, 677, 758, 770], "frequencies_at_zone_boundary_cm-1": {"q = (0, 0, 1/2)": [58, 58, 62, 62, 92, 92, 106, 106, 113, 113, 120, 120, 130, 130, 137, 137, 148, 148, 154, 154, 172, 172, 186, 186, 192, 192, 204, 204, 237, 237, 252, 252, 266, 266, 295, 295, 315, 315, 335, 335, 383, 383, 401, 401, 420, 420, 428, 428, 466, 466, 490, 490, 506, 506, 530, 530, 690, 690, 762, 762], "q = (1/2, 1/2, 1/2)": [62, 62, 68, 68, 96, 96, 96, 96, 102, 102, 107, 107, 114, 114, 126, 126, 147, 147, 165, 165, 181, 181, 184, 184, 206, 206, 208, 208, 234, 234, 256, 256, 270, 270, 299, 299, 345, 345, 350, 350, 362, 362, 379, 379, 425, 425, 443, 443, 470, 470, 475, 475, 494, 494, 532, 532, 677, 677, 758, 758], "q = (1/2, 0, 0)": [63, 66, 73, 79, 83, 87, 92, 94, 99, 104, 106, 112, 133, 143, 144, 150, 152, 159, 171, 181, 182, 183, 186, 187, 198, 199, 202, 206, 222, 227, 252, 259, 270, 275, 298, 311, 323, 330, 336, 345, 355, 359, 384, 395, 436, 437, 438, 442, 492, 493, 500, 503, 504, 507, 511, 514, 707, 711, 752, 753], "q = (0, 1/2, 1/2)": [64, 64, 80, 80, 82, 82, 94, 94, 97, 97, 112, 112, 142, 142, 165, 165, 167, 167, 171, 171, 177, 177, 186, 186, 200, 200, 202, 202, 243, 243, 251, 251, 266, 266, 304, 304, 331, 331, 349, 349, 367, 367, 388, 388, 422, 422, 428, 428, 495, 495, 504, 504, 507, 507, 514, 514, 711, 711, 752, 752], "q = (1/2, 0, 1/2)": [73, 73, 74, 74, 86, 86, 92, 92, 103, 103, 112, 112, 132, 132, 144, 144, 150, 150, 170, 170, 179, 179, 187, 187, 192, 192, 204, 204, 244, 244, 251, 251, 265, 265, 309, 309, 323, 323, 337, 337, 363, 363, 387, 387, 436, 436, 442, 442, 480, 480, 494, 494, 504, 504, 522, 522, 698, 698, 756, 756], "q = (1/2, 1/2, 0)": [73, 73, 81, 81, 88, 88, 95, 95, 99, 99, 104, 104, 117, 117, 121, 121, 162, 162, 170, 170, 178, 178, 188, 188, 208, 208, 214, 214, 243, 243, 258, 258, 276, 276, 304, 304, 337, 337, 342, 342, 365, 365, 376, 376, 427, 427, 444, 444, 473, 473, 481, 481, 512, 512, 520, 520, 687, 687, 754, 754], "q = (0, 1/2, 0)": [75, 75, 80, 80, 82, 82, 94, 94, 101, 101, 117, 117, 123, 123, 154, 154, 156, 156, 175, 175, 177, 177, 181, 181, 196, 196, 218, 218, 244, 244, 252, 252, 274, 274, 303, 303, 320, 320, 341, 341, 377, 377, 392, 392, 415, 415, 434, 434, 475, 475, 504, 504, 509, 509, 519, 519, 700, 700, 755, 755]}, "dispersion_cm-1": {"(ζ, 0, 0)": {"ζ = 0": [0, 0, 0, 83, 88, 95, 104, 107, 109, 110, 116, 117, 120, 124, 141, 143, 144, 149, 157, 158, 165, 173, 176, 181, 189, 191, 221, 223, 225, 241, 246, 254, 271, 272, 276, 303, 312, 316, 343, 356, 368, 371, 399, 410, 410, 414, 427, 443, 461, 469, 473, 487, 497, 523, 528, 534, 674, 677, 758, 770], "ζ = 1/4*": [48, 57, 72, 79, 86, 88, 100, 101, 105, 108, 113, 122, 123, 134, 138, 140, 146, 152, 159, 163, 171, 182, 182, 185, 193, 202, 209, 216, 234, 239, 243, 266, 268, 269, 296, 305, 311, 317, 331, 343, 364, 376, 384, 400, 426, 427, 435, 442, 474, 475, 489, 494, 505, 516, 523, 527, 688, 690, 757, 765], "ζ = 1/2": [63, 66, 73, 79, 83, 87, 92, 94, 99, 104, 106, 112, 133, 143, 144, 150, 152, 159, 171, 181, 182, 183, 186, 187, 198, 199, 202, 206, 222, 227, 252, 259, 270, 275, 298, 311, 323, 330, 336, 345, 355, 359, 384, 395, 436, 437, 438, 442, 492, 493, 500, 503, 504, 507, 511, 514, 707, 711, 752, 753]}, "(0, ζ, 0)": {"ζ = 0": [0, 0, 0, 83, 84, 97, 103, 107, 109, 110, 116, 116, 117, 124, 141, 141, 145, 149, 158, 161, 165, 172, 173, 181, 182, 198, 216, 221, 226, 240, 247, 252, 272, 276, 289, 311, 313, 320, 343, 357, 365, 371, 385, 399, 410, 414, 428, 443, 460, 472, 479, 491, 497, 523, 528, 534, 675, 677, 758, 770], "ζ = 1/4*": [46, 49, 77, 84, 90, 91, 94, 99, 108, 111, 116, 116, 121, 128, 129, 137, 148, 153, 164, 167, 176, 180, 183, 185, 188, 196, 209, 228, 234, 248, 251, 260, 264, 271, 293, 310, 317, 324, 335, 354, 359, 378, 396, 401, 407, 410, 430, 442, 473, 474, 484, 495, 497, 522, 524, 530, 686, 686, 755, 767], "ζ = 1/2": [75, 75, 80, 80, 82, 82, 94, 94, 101, 101, 117, 117, 123, 123, 154, 154, 156, 156, 175, 175, 177, 177, 181, 181, 196, 196, 218, 218, 244, 244, 252, 252, 274, 274, 303, 303, 320, 320, 341, 341, 377, 377, 392, 392, 415, 415, 434, 434, 475, 475, 504, 504, 509, 509, 519, 519, 700, 700, 755, 755]}, "(0, 0, ζ)": {"ζ = 0": [0, 0, 0, 83, 86, 95, 107, 107, 109, 110, 116, 117, 124, 128, 141, 142, 144, 149, 157, 158, 162, 173, 176, 181, 191, 193, 221, 222, 225, 241, 241, 260, 271, 272, 276, 303, 313, 320, 343, 357, 368, 371, 397, 399, 410, 414, 427, 443, 462, 469, 473, 490, 497, 523, 528, 534, 674, 677, 758, 770], "ζ = 1/4*": [32, 34, 63, 76, 82, 94, 98, 100, 110, 118, 121, 125, 129, 133, 139, 141, 141, 145, 155, 159, 161, 175, 179, 182, 192, 195, 210, 216, 229, 243, 243, 259, 268, 270, 279, 307, 312, 317, 333, 353, 369, 383, 397, 405, 411, 416, 427, 439, 463, 469, 482, 490, 496, 519, 529, 532, 681, 683, 759, 768], "ζ = 1/2": [58, 58, 62, 62, 92, 92, 106, 106, 113, 113, 120, 120, 130, 130, 137, 137, 148, 148, 154, 154, 172, 172, 186, 186, 192, 192, 204, 204, 237, 237, 252, 252, 266, 266, 295, 295, 315, 315, 335, 335, 383, 383, 401, 401, 420, 420, 428, 428, 466, 466, 490, 490, 506, 506, 530, 530, 690, 690, 762, 762]}}, "density_of_states": {"bin_width_cm-1": 40, "percent_of_modes": [0, 6, 14, 10, 12, 6, 8, 4, 6, 5, 6, 4, 8, 3, 0, 0, 0, 3, 3, 1]}, "mean_frequency_cm-1": 290, "mean_frequency_by_element_cm-1": {"Sr": 129, "Gd": 143, "Nb": 247, "O": 375}, "debye_temperature_of_the_mean_frequency_K": 556, "widest_gap_cm-1": 140, "branch_groups": [{"branches": 48, "range_cm-1": [0, 446], "kinetic_energy_percent": {"O": 51, "Sr": 25, "Gd": 12, "Nb": 12}}, {"branches": 8, "range_cm-1": [460, 534], "kinetic_energy_percent": {"O": 97}}, {"branches": 2, "range_cm-1": [674, 711], "kinetic_energy_percent": {"O": 93}}, {"branches": 2, "range_cm-1": [752, 770], "kinetic_energy_percent": {"O": 99}}], "zero_point_energy_meV_per_atom": 53.9, "vibrational_free_energy_meV_per_atom": {"50 K": 54, "100 K": 51, "200 K": 39, "298 K": 18, "600 K": -85, "1000 K": -278}, "vibrational_entropy_J_per_K_mol_atoms": {"50 K": 2.0, "100 K": 7.0, "200 K": 16.6, "298 K": 24.3, "600 K": 39.9, "1000 K": 52.2}, "isochoric_heat_capacity_J_per_K_mol_atoms": {"50 K": 4.4, "100 K": 10.4, "200 K": 17.4, "298 K": 20.6, "600 K": 23.6, "1000 K": 24.5}, "isochoric_specific_heat_at_298_K_J_per_g_K": 0.396, "mean_on_site_force_constant_N_per_m": {"Sr": 107, "Gd": 241, "Nb": 421, "O": 161}, "rms_displacement_along_one_axis_at_298_K_Å": {"Sr": 0.089, "Gd": 0.066, "Nb": 0.059, "O": 0.094}, "rms_displacement_along_one_axis_at_0_K_Å": {"Sr": 0.042, "Gd": 0.031, "Nb": 0.032, "O": 0.061}, "rms_displacement_by_axis_at_298_K_Å": {"Sr": {"a": 0.088, "b": 0.089, "c": 0.09}, "Gd": {"a": 0.066, "b": 0.065, "c": 0.068}, "Nb": {"a": 0.059, "b": 0.059, "c": 0.059}, "O": {"a": 0.092, "b": 0.095, "c": 0.095}}}, "structure": {"cell": {"a": 5.83, "b": 5.935, "c": 10.116, "beta": 124.95}, "sites": [["Sr", "4e", 0.2592, 0.0407, 0.7494], ["Gd", "2a", 0, 0, 0], ["Nb", "2d", 0.5, 0, 0.5], ["O", "4e", 0.1809, 0.0283, 0.2678], ["O", "4e", 0.2696, 0.6927, 0.0438], ["O", "4e", 0.3593, 0.2255, 0.0488]], "relaxed_in": "r²SCAN", "starting_structure": "a calculated one from the Open Quantum Materials Database"}, "ground_state": {"method": "r²SCAN", "program": "dft", "energy_above_hull_meV_per_atom": 0, "magnetic_order": "ferromagnetic", "kind_of_order_is_decided_in_this_method": false}, "notes_on_the_results": {"notes": ["The optical frequencies at Γ are without the shift of the longitudinal modes, which takes none above the highest.", "The zone's boundary is listed only where a wave doubles the cell. The softest mode there has 37% of its kinetic energy on Gd, 33% on Sr, 17% on O and 12% on Nb, and moves the atoms mostly along a.", "The forces are those of its calculated ferromagnetic order at 0 K.", "The remaining notes are on the crystal's structure and ground state.", "Learned potentials relaxed some other structures of this formula and put them higher, and DFT didn't calculate them, so one may still be lower.", "The magnetic order is undecided, since the lowest states are too close to rank with confidence.", "The gap depends on the order: in r²SCAN and on the same k-points, another state, with opposed spins and no net moment, has a gap that is 0.17 eV wider."]}, "run_times": {"this_property": ["r²SCAN single point (20 atoms, 32 k-points, spin-polarised): 28 s on 4 vCPUs (AMD EPYC).", "r²SCAN single point, 144 runs (spin-polarised): from 9 s (20 atoms, 32 k-points) to 40 s (40 atoms, 16 k-points) on 16 vCPUs (AMD EPYC), summing to 66 min.", "PBEsol single point (20 atoms, 36 k-points, spin-polarised): 18 s on 4 vCPUs (AMD EPYC).", "PBEsol single point (20 atoms, 150 k-points, spin-polarised): 17 s on 16 vCPUs (AMD EPYC).", "PBEsol relaxation (20 atoms, 36 k-points, spin-polarised, 6 steps): 16 s on 16 vCPUs (AMD EPYC).", "PBEsol single point with band energies, 2 runs (20 atoms, 150 k-points, spin-polarised): 18 s (bands at 22 k-points) and 29 s (bands at 97 k-points) on 16 vCPUs (AMD EPYC).", "PBEsol DFPT permittivity and Born charges with their ground state (20 atoms, 60 k-points, further k-points of its own for the field's response, spin-polarised): 66 s on 16 vCPUs (AMD EPYC).", "phonopy, phonon spectrum and thermal properties from given force constants (20 atoms): 12 s on 4 vCPUs (Intel Xeon).", "phonopy, phonon density of states from given force constants (20 atoms): 4 s on 4 vCPUs (Intel Xeon).", "phonopy, phonon dispersion from given force constants (20 atoms): 2 s on 4 vCPUs (Intel Xeon).", "Together these used 18 vCPU-hours."]}}